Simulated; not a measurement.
{"formula": "SiC", "space_group": "F-43m", "property": "sound speeds, the Debye temperature, and rough estimates of the thermal conductivity", "method": {"name": "Christoffel's equation for sound, starting from the crystal as relaxed in vdW-DF-cx", "program": "VASP 6.6.1", "run_in": "vdW-DF-cx", "by_quantity": ["Debye temperature, longitudinal speed of sound, transverse speed of sound: vdW-DF-cx, from the elastic constants"], "in_general": "The elastic constants, from strained cells in the ground state's own method, give the speeds and the Debye temperature. Cahill's model gives the conductivity of a glass, and Slack's formula a rough one for the crystal, with no scattering calculated and the anharmonicity guessed from Poisson's ratio. In our test on 51 measured crystals, with r²SCAN's elastic constants, Slack's was typically off by a factor of 2.6, either way. The ground state's own program gives the stresses. Our own scripts fit the elastic constants to them, and apply the published formulas."}, "values": {"longitudinal_sound_speed_of_a_polycrystal_in_km/s": 12.07, "shear_sound_speed_of_a_polycrystal_in_km/s": 7.64, "Debye_mean_of_the_sound_speeds_in_km/s": 8.32, "highest_sound_speed_in_any_direction_in_km/s": 13.0, "lowest_sound_speed_in_any_direction_in_km/s": 6.28, "acoustic_impedance_of_a_polycrystal_in_MRayl": 38.5, "Debye_temperature_from_the_elastic_constants_in_K": 1134, "least_lattice_thermal_conductivity_at_300_K_by_Cahill's_model_in_W/(m_K)": 1.71, "lattice_thermal_conductivity_at_300_K_by_Slack's_formula_in_W/(m_K)": 329.3}, "structure": {"cell": {"a": 4.369}, "sites": [["Si", "4a", 0, 0, 0], ["C", "4c", 0.25, 0.25, 0.25]], "relaxed_in": "vdW-DF-cx", "starting_structure": "a measured one from the Crystallography Open Database"}, "notes_on_the_results": {"notes": ["Sound, from the elastic constants by VASP's vdW-DF-cx: in a polycrystal 12.07 km/s lengthwise and 7.64 in shear, from a bulk modulus of 217 GPa, a shear modulus of 186 GPa and a density of 3.19 g/cm³. Its acoustic impedance is 38.5 MRayl.", "The three waves' speeds in km/s are 10.98, 8.71 and 8.71 along a. Over all directions they range from 6.28 to 13.00.", "Debye temperature: 1134 K, from a mean speed of 8.32 km/s, which is over the single crystal's directions and weights the slowest waves most.", "Cahill's model gives 1.71 W/(m K) at 300 K for the conductivity that its lattice would have as a glass, which is roughly the least that it could have.", "Slack's formula gives 330 W/(m K) at 300 K, for 2 atoms in the primitive cell and a Grüneisen parameter of 1.17, which is only guessed from Poisson's ratio, 0.17. No scattering of phonons was calculated."]}, "run_times": {"this_calculation": ["The learned potential PET-OMat, finite-difference Hessian to precondition DFT's relaxation, 2 runs (2 atoms): 8 to 9 s each on 4 vCPUs (AMD EPYC).", "VASP, vdW-DF-cx relaxation in a fixed cell for the elastic constants, 2 runs (2 atoms, 10×10×10 k-mesh, 2 steps): 18 to 24 s each on 16 vCPUs.", "Together these used 12 vCPU-minutes."]}}